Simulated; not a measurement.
{"formula": "Eu3(BO3)2", "space_group": "C2/c", "property": "electric field gradients and quadrupole couplings", "method": {"name": "r²SCAN", "program": "dft", "known_error": "In our tests on 74 crystals, none a known magnet or with a U, 83 quadrupole couplings lay typically 10% from the measured ones, but small ones can be far off, and in four salts with nearly degenerate d orbitals Fe's Mössbauer splittings were mostly 1.6 to 3 times too large."}, "notes": ["The gradients are for atoms at rest. Vzz is the tensor's principal value of largest size. A coupling is the size of eQVzz/h, for the isotope's tabulated quadrupole moment Q (Stone, IAEA, INDC(NDS)-0833, 2021). A site's number counts its element's sites in the structure's order.", "Spin–orbit coupling is left out, which can move the gradients at and beside Eu. In our tests it moved some heavy elements' by next to nothing, and Bi's in Bi₂Se₃ by over half.", "We haven't compared a gradient at Eu with measurement, so the known error doesn't cover it.", "The gradients are those of the magnetic state, whose order, uneven filling of the orbitals or slight distortion can give a site a gradient or an asymmetry that the structure's symmetry forbids. Where it makes a site's atoms differ, the largest is given. An NQR line leaves out the hyperfine field of that order, which would split it.", "The remaining notes are on the crystal's structure and ground state.", "r²SCAN can make the volume of a compound of divalent Eu 5% too small.", "r²SCAN puts europium's filled 4f states too high, so the real gap may be much wider than r²SCAN's.", "r²SCAN can choose the wrong magnetic order, or give one to a crystal that really has none."], "caution": "Some of these results are doubtful; see the notes after them.", "values": {"sites": {"Eu1": {"Vzz_1e21_V_per_m2": 5.58, "asymmetry": 0.27, "isotope": "151Eu", "quadrupole_coupling_size_MHz": 122, "highest_NQR_line_MHz": 36.1}, "Eu2": {"Vzz_1e21_V_per_m2": 13.7, "asymmetry": 0.82, "isotope": "151Eu", "quadrupole_coupling_size_MHz": 299, "highest_NQR_line_MHz": 81.4}, "B": {"Vzz_1e21_V_per_m2": 2.66, "asymmetry": 0.03, "Vzz_axis": "at 89° to its shortest bond (to O)", "isotope": "11B", "quadrupole_coupling_size_MHz": 2.61, "highest_NQR_line_MHz": 1.3}, "O1": {"Vzz_1e21_V_per_m2": -5.19, "asymmetry": 0.83, "isotope": "17O", "quadrupole_coupling_size_MHz": 3.21, "highest_NQR_line_MHz": 0.874}, "O2": {"Vzz_1e21_V_per_m2": -5.03, "asymmetry": 0.8, "isotope": "17O", "quadrupole_coupling_size_MHz": 3.11, "highest_NQR_line_MHz": 0.851}, "O3": {"Vzz_1e21_V_per_m2": -4.81, "asymmetry": 0.96, "isotope": "17O", "quadrupole_coupling_size_MHz": 2.98, "highest_NQR_line_MHz": 0.793}}}, "structure": {"cell": {"a": 9.663, "b": 9.057, "c": 6.851, "beta": 99.03}, "sites": [["Eu", "4e", 0, 0.1155, 0.25], ["Eu", "8f", 0.187, 0.4381, 0.0669], ["B", "8f", 0.1375, 0.2432, 0.6261], ["O", "8f", 0.0461, 0.3267, 0.4952], ["O", "8f", 0.1374, 0.0905, 0.6127], ["O", "8f", 0.2353, 0.3124, 0.7663]], "relaxed_in": "r²SCAN", "starting_structure": "a measured one from the Crystallography Open Database"}, "ground_state": {"method": "r²SCAN", "program": "dft", "energy_above_hull_meV_per_atom": 2, "magnetic_order": "ferromagnetic"}, "notes_on_the_results": {"notes": ["Among the atoms of B, Vzz lies along 2 different directions.", "By Löwdin's projections, B's p orbital along the axis of Vzz holds 0.53 electrons, and the two across it 0.65 each on average. These counts move charge from anions to cations, so they compare only between sites with like neighbours, and to about 0.03 electron. In our tests an imbalance of under 0.2 electron followed the gradient poorly.", "Where the asymmetry is near 1, Vzz's sign and axis say little.", "The remaining notes are on the crystal's structure and ground state.", "The crystal's relaxation began in space group R-3c with 22 atoms in the primitive cell, and didn't keep that symmetry.", "One compound that might be among its lowest competing phases, Eu₁₂O₃(BO₃)₈ (structure by analogy, space group P-62m, with 47 atoms in its primitive cell), went uncalculated, so the energy above the hull may be too low.", "Going by its formulas, the lowest mixture of competing phases holds more trivalent Eu than the crystal does. r²SCAN binds that ion too weakly, and so puts the crystal too low against that mixture."]}, "run_times": {"this_property": ["r²SCAN single point with electric field gradients (44 atoms, 64 k-points, spin-polarised): 3.2 min on 16 vCPUs (AMD EPYC).", "r²SCAN single point (44 atoms, 64 k-points, spin-polarised): 3.2 min on 16 vCPUs (AMD EPYC).", "Together these used 1.7 vCPU-hours."]}}